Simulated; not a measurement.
{"formula": "Y3GaC3", "space_group": "Pmma", "property": "plasma frequency and Fermi velocity", "method": {"name": "r²SCAN", "program": "The DFT code and BoltzTraP2 26.3.1", "known_error": "In our tests on 28 metals, its plasma frequencies missed the measured ones by 13% in the median and were mostly too high, most of all in the magnets Fe and FeSn, at 1.7 and 2.6 times the measured."}, "notes": ["BoltzTraP2 interpolated the bands from 378 irreducible k-points. The sums over the Fermi surface are at 300 K, without spin–orbit coupling. The plasma frequency is Drude's, unscreened. All electrons are taken to have one mean free path λ, which isn't calculated. Correlations that make electrons heavier are left out."], "structure": {"cell": {"a": 7.071, "b": 3.579, "c": 9.822}, "sites": [["Y", "2e", 0.25, 0, 0.0435], ["Y", "4j", 0.0109, 0.5, 0.3058], ["Ga", "2e", 0.25, 0, 0.4995], ["C", "2e", 0.25, 0, 0.2924], ["C", "4j", 0.0085, 0.5, 0.9333]], "relaxed_in": "r²SCAN", "starting_structure": "a calculated one, made by putting other elements into a structure from the Materials Project or the Crystallography Open Database and relaxing it with the learned potential PET-OMat"}, "values": {"plasma_frequency_eV": 3.39, "rms_fermi_velocity_1e5_m_per_s": 5.09, "resistivity_times_mean_free_path_1e-16_ohm_m2": 23.1, "lowest_plasma_frequency_eV": 2.31, "highest_plasma_frequency_eV": 3.89, "resistivity_times_mean_free_path_along_best_axis_1e-16_ohm_m2": 18.5, "resistivity_times_mean_free_path_along_worst_axis_1e-16_ohm_m2": 44.8}, "ground_state": {"method": "r²SCAN", "program": "dft", "energy_above_hull_meV_per_atom": 6, "magnetic_order": "none"}, "notes_on_the_results": {"notes": ["The plasma frequency is 3.89 eV along b, 3.74 along a and 2.31 along c, with a root mean square of 3.39. On their own k-mesh, these sums have 0.30 states per eV and atom at the Fermi level.", "The resistivity times λ is 18.5 × 10⁻¹⁶ Ω m² along a, 18.8 along b and 44.8 along c, with a harmonic mean of 23.1."]}, "run_times": {"this_property": ["r²SCAN single point with band energies, 5 runs (14 atoms, 192 k-points): from 11 s (bands at 66 k-points) to 18 s (bands at 320 k-points) on 16 vCPUs (AMD EPYC), summing to 74 s.", "BoltzTraP2, band interpolation and Boltzmann transport, 3 runs (14 atoms): from 3 s (4 bands, 66 irreducible k-points) to 6 s (5 bands, 378 irreducible k-points) on 4 vCPUs (Intel Xeon), summing to 12 s.", "Together these used 21 vCPU-minutes."]}}